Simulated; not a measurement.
{"formula": "Ag2Nb4O11", "space_group": "Cc", "property": "surface energy and band edges", "of": {"face": "(1 0 1)", "terminations": ["O, with 2 O at 0.12 Å and 2 Nb at 0.26 Å beneath it as cut", "2 O, with O at 0.16 Å and Ag at 0.36 Å beneath it as cut"]}, "method": {"name": "r²SCAN on a slab", "program": "dft"}, "notes": ["The slab's two sides differ, so its energy and stress are their means, and any pair of numbers is in the order of the terminations.", "The slab is bare and stoichiometric. A learned potential (PET-OMat) chose its cut.", "The remaining notes are on the crystal's structure and ground state.", "r²SCAN puts Cu's and Ag's filled d levels too high, so such a compound's gap is typically 0.8 to 1.5 eV too narrow, and can close."], "caution": "Some of these results are doubtful; see the notes after them.", "structure": {"cell": {"a": 11.048, "b": 6.106, "c": 12.822, "beta": 105.65}, "sites": [["Ag", "4a", 0, 0.2367, 0], ["Ag", "4a", 0.1588, 0.261, 0.4807], ["Nb", "4a", 0.0746, 0.3765, 0.7466], ["Nb", "4a", 0.2464, 0.0732, 0.2343], ["Nb", "4a", 0.3349, 0.2384, 0.9938], ["Nb", "4a", 0.3915, 0.4244, 0.7357], ["O", "4a", -0.0094, 0.3656, 0.5728], ["O", "4a", 0.0692, 0.019, 0.7362], ["O", "4a", 0.1474, 0.3645, 0.8943], ["O", "4a", 0.1831, 0.3617, 0.231], ["O", "4a", 0.2315, 0.087, 0.0744], ["O", "4a", 0.2259, 0.2558, 0.7044], ["O", "4a", 0.3022, 0.0071, 0.3871], ["O", "4a", 0.3385, 0.4896, 0.5774], ["O", "4a", 0.4087, 0.2452, 0.2587], ["O", "4a", 0.3999, 0.4142, 0.8885], ["O", "4a", 0.4534, 0.1353, 0.7358]], "relaxed_in": "r²SCAN", "starting_structure": "a measured one from the Crystallography Open Database", "slab": {"atoms": 170, "thickness_A": 17.9, "surface_cell": {"a": 6.11, "b": 19.05, "gamma": 90.0}}}, "values": {"mean_surface_energy_J_per_m2": null, "ionisation_energy_eV": null, "electron_affinity_eV": null}, "ground_state": {"method": "r²SCAN", "program": "dft", "energy_above_hull_meV_per_atom": 4, "magnetic_order": "none"}, "notes_on_the_results": {"notes": ["As cut, the slab has an electric field inside, from a polar cut or from charge that passes between its sides, and it wasn't relaxed. Another termination of this face needn't have one. Such a field tilts a slab's levels, and makes its energy depend on its thickness. So its figures are unreliable, and none is given as a value.", "The cut breaks 12.0 Nb–O (1.94 to 2.26 Å) and 8.6 Ag–O (2.47 to 2.76 Å) bonds per nm², besides 1.7 Ag–O (2.99 Å) contacts, for the two new faces together."], "on_the_method": {"known_error": "None applies, since it gives no value."}}, "run_times": {"this_property": ["The learned potential PET-OMat, first guess at the structure, which DFT may not use (34 atoms): 19 s on 4 vCPUs (AMD EPYC).", "The learned potential PET-OMat, screening and relaxations of candidate slabs, 7 runs: from 2.5 min (at most 128 atoms, 1 face) to 13 min (at most 128 atoms, 12 faces) on 16 vCPUs (AMD EPYC), summing to 34 min.", "r²SCAN single point, 29 runs: from 17 s (34 atoms, 40 k-points) to 14 min (170 atoms, 36 k-points, cell with vacuum) on 16 vCPUs (AMD EPYC), summing to 98 min.", "r²SCAN single point with band energies (34 atoms, 24 k-points, bands at 1 k-point): 27 s on 4 vCPUs (AMD EPYC).", "HSE06 single point with band energies (34 atoms, 24 k-points, bands at 3 k-points): 69 s on 16 vCPUs (AMD EPYC).", "Together these used 35 vCPU-hours.", "These runs were for 11 cuts of its faces together."]}}